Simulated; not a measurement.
{"formula": "PuVO5", "space_group": "C2/c", "property": "magnetic ground state among collinear orders", "method": {"name": "r²SCAN", "program": "dft", "known_error": "On compounds of Ce, Yb and the actinides in our tests, it told rightly whether a magnet has a net moment or is an antiferromagnet in 29 of 41, and gave moments to 30 of 43 that have no magnetic order."}, "notes": ["The moments are spins alone, and a site's is that within a sphere whose radius is about 0.4 of its atom's shortest bond.", "A label such as O1 counts that element's sites, in the structure's order.", "The values with spin–orbit coupling rest on a further run, with no atom moved and the spins started along c. All the others leave it out. A small change in an actinide's spin doesn't show that the coupling matters little.", "A partly filled 5f shell has several states in r²SCAN, and a calculation can end in one that is up to 0.1 eV per atom above the lowest, with another gap and another ranking of the magnetic orders.", "The moments on plutonium are the spins alone, without the orbital moment, which opposes the spin and is usually as large or larger. The real moments on plutonium, and their order, may be quite different, or they may vanish.", "r²SCAN puts the filled 5f levels of plutonium too high and the empty ones too low, so the real gap may be much wider than r²SCAN's, as it was by 1.5 to 2 eV in our tests of three dioxides.", "With spin–orbit coupling a gap in r²SCAN is usually too narrow, so it needn't be nearer the real one than the gap without."], "caution": "Some of these results are doubtful; see the notes after them.", "structure": {"cell": {"a": 8.195, "b": 7.936, "c": 7.875, "beta": 119.49}, "sites": [["Pu", "4a", 0, 0, 0], ["V", "4e", 0, 0.388, 0.25], ["O", "4e", 0, 0.9271, 0.25], ["O", "8f", -0.014, 0.2621, 0.0667], ["O", "8f", 0.1966, 0.5097, 0.3403]], "relaxed_in": "r²SCAN", "starting_structure": "a calculated one from the Alexandria database"}, "values": {"magnetic_order": "ferromagnetic", "kind_of_order_is_decided_in_this_method": true, "net_moment_μB_per_formula_unit": 3.0, "magnetisation_T": 0.31, "site_moments_μB": {"Pu": 2.68, "V": 0.03, "O1": -0.11}, "with_spin_orbit": {"sizes_of_spin_moments_μB": {"Pu": 2.5}, "net_spin_moment_μB_per_formula_unit": 2.85}, "without_it_on_the_same_k_points": {"sizes_of_spin_moments_μB": {"Pu": 2.68}, "net_spin_moment_μB_per_formula_unit": 3.0}}, "ground_state": {"method": "r²SCAN", "program": "dft", "energy_above_hull_meV_per_atom": 44}, "notes_on_the_results": {"notes": ["By their coarse meshes of k-points, the list's energies can be several meV off.", "The pairs that O bridges at over 140° are Pu–O–Pu at 3.94 Å (147°).", "This is the lowest state found from 15 collinear starts. The list's distances and energies, per Pu, are from rougher runs with fewer k-points, on the structure relaxed from parallel spins. With the full k-points, and relaxed only where that promised a gain, the best other state of short period (spins opposed in none of the pairs at 3.94 Å, half at 5.67 Å and half at 5.70 Å) lies 1.5 meV per Pu higher. An order that turns over less often, as with two layers up and two down, or unevenly, as with one spin in four, lies closer to parallel spins, at +0.8 meV per Pu with the full k-points, but isn't counted as the best other state. The list leaves out further states, from +14.7 up."]}}